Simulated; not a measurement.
{"property": "how strain changes a point defect's energies", "host": "fluorite-type NiSi2", "formula": "NiSi2", "defect": "Mn on a site of Ni", "symbol": "Mn_Ni", "method": "Plane-wave PAW DFT, in a supercell of 96 sites with 6×6×6 k-points, Methfessel–Paxton smearing of 0.2 eV and the defect's own symmetry, at 0 K and without vibrations, dispersion or spin–orbit coupling. It started on that site and was rattled and relaxed, and no other site was searched. PBEsol relaxed the atoms to 0.005 eV/Å without strain, and to 0.01 at each strain of the series. r²SCAN and RPBE each moved the atoms again, without strain. Each method has its own lattice and elastic constants, and its cutoff's middle is 390 eV in PBEsol, 570 eV in r²SCAN and 390 eV in RPBE. Each relaxed cell was searched for lower electronic states of that symmetry. A strained one starts from the unstrained structure and magnetic order, so another form may come lower under strain. Dipoles come from the stress less the perfect supercell's, averaged over the defect's own symmetry.", "known_error": "On about 4×4×4 k-points the main method (PBEsol, or RPBE in Fe, Co and Ni) missed 63 measured volumes of solutes and vacancies in elemental metals by just over 25% of their mean size on average, with every clear sign right, which narrowly fails a mark that was set beforehand. It was worst in iron and for both vacancies that were checked, whose contractions came out about twice the measured ones. No compound was checked. The series' departures from straight lines depend on the k-mesh, and are unsure.", "definitions": "Strain and stress are positive in tension. The conventional cell's a lies along x and its b in the plane of x and y, and tensors are listed as xx, yy, zz, yz, xz and xy. The elastic dipole is minus the formation energy's slope in the strain, with the atoms' chemical potentials fixed. The relaxation volume is that energy's slope in the pressure, where 1 Å³ is 6.24 meV/GPa. It's the crystal's change of volume at a fixed number of sites. An atom's listed neighbours are only its nearest, and may leave out bonds that are over about a tenth longer. Under biaxial strain the crystal is a film on the named plane with a free face, and under uniaxial stress a bar along the named direction with free sides, both by linear elasticity.", "notes": [], "host_crystal": {"space_group": "Fm-3m", "a_b_c_Å": {"PBEsol": [5.39, 5.39, 5.39], "r²SCAN": [5.386, 5.386, 5.386], "RPBE": [5.479, 5.479, 5.479]}, "volume_per_atom_Å3": {"PBEsol": 13.05, "r²SCAN": 13.02, "RPBE": 13.7}, "bulk_modulus_GPa": {"PBEsol": 160, "r²SCAN": 162, "RPBE": 138}, "elastic_constants_in_PBEsol_GPa": {"C11": 198, "C12": 141, "C44": 81}}, "structure_in_PBEsol": {"point_group_within_0.04_Å": "m-3m", "in_words": "One Mn has 8 Si at 2.31 Å, and lies on a site of Ni, which in the perfect crystal has 8 neighbours at a mean 2.33 Å.", "nearest_atoms_Å": ["Mn 0.00 0.00 0.00", "Si 1.33 1.33 1.33", "Si -1.33 1.33 -1.33", "Si -1.33 -1.33 1.33", "Si -1.33 -1.33 -1.33", "Si 1.33 1.33 -1.33", "Si 1.33 -1.33 1.33", "Si 1.33 -1.33 -1.33", "Si -1.33 1.33 1.33"]}, "Bader_charges_and_volumes_in_PBEsol": "Mn -0.51 e and 12.1 Å³; the perfect host's Ni -0.98 e and 13.4 Å³; the perfect host's Si +0.49 e and 12.9 Å³", "elastic_dipole_eV": {"PBEsol": [-4.8, -4.8, -4.8, 0.0, 0.0, 0.0], "r²SCAN": [-5.1, -5.1, -5.1, 0.0, 0.0, 0.0], "RPBE": [-4.5, -4.5, -4.5, 0.0, 0.0, 0.0]}, "relaxation_volume_Å3": {"PBEsol": -4.8, "r²SCAN": -5.1, "RPBE": -5.2}, "slopes_of_the_formation_energy": {"meV_per_%_of_biaxial_strain": {"(0 0 1)": {"PBEsol": 27, "r²SCAN": 31, "RPBE": 26}}, "meV_per_%_of_strain_under_uniaxial_stress": {"[1 0 0]": {"PBEsol": 8, "r²SCAN": 9, "RPBE": 8}}}, "agreement_of_the_methods": "Each of the defect's volumes and slopes has 3 methods. Of the 3 that aren't close to zero, they agree on every sign, and their range is a median 17% of the largest size.", "series_in_PBEsol": {"hydrostatic_pressure": {"volume_change_%": [-1.5, 0.0, 1.5], "pressure_GPa": [2.49, 0.0, -2.32], "defect": {"change_in_formation_energy_meV": [-73, 0, 71], "mean_distance_from_Mn_to_its_8_nearest_Si_Å": [2.295, 2.307, 2.318]}}, "biaxial_strain_on_(0 0 1)": {"strain_%": [-2.0, -1.0, 0.0, 1.0, 2.0], "stress_GPa": [-3.0, -1.44, 0.0, 1.37, 2.76], "volume_change_per_unit_strain": 0.57, "defect": {"change_in_formation_energy_meV": [-13, -14, 0, 39, 90], "mean_distance_from_Mn_to_its_8_nearest_Si_Å": [2.297, 2.302, 2.307, 2.311, 2.314]}}, "uniaxial_stress_along_[1 0 0]": {"strain_%": [-1.0, 0.0, 1.0], "stress_GPa": [-0.8, 0.0, 0.81], "volume_change_per_unit_strain": 0.17, "defect": {"change_in_formation_energy_meV": [-3, 0, 13], "mean_distance_from_Mn_to_its_8_nearest_Si_Å": [2.305, 2.307, 2.308]}}}, "run_times": ["PBEsol relaxation, in the DFT code (96 atoms): 23 s on 32 vCPUs (AMD EPYC).", "PBEsol relaxation and search for lower states of the perfect supercell, in the DFT code (96 atoms): 55 s on 16 vCPUs (AMD EPYC).", "PBEsol relaxation and search for lower states, in the DFT code (96 atoms): 61 s on 32 vCPUs (AMD EPYC).", "PBEsol relaxations and searches for lower states under strain of the perfect supercell, in the DFT code, 3 runs (96 atoms): 97 to 246 s each on 16 vCPUs (AMD EPYC).", "PBEsol relaxations and searches for lower states under strain, in the DFT code, 3 runs (96 atoms): 129 to 447 s each on 32 vCPUs (AMD EPYC).", "r²SCAN relaxation and search for lower states of the perfect supercell, in the DFT code (96 atoms): 91 s on 16 vCPUs (AMD EPYC).", "r²SCAN relaxation and search for lower states, in the DFT code (96 atoms): 105 s on 32 vCPUs (AMD EPYC).", "RPBE relaxation and search for lower states of the perfect supercell, in the DFT code (96 atoms): 55 s on 16 vCPUs (AMD EPYC).", "RPBE relaxation and search for lower states, in the DFT code (96 atoms): 54 s on 32 vCPUs (AMD EPYC)."]}